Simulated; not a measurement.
{"formula": "Mg6NiCoO8", "space_group": "P4/mmm", "property": "magnetic ordering temperature, exchange couplings and magnons", "method": {"name": "r²SCAN linear response, with a classical Monte Carlo", "program": "The DFT code and UppASD 6.0.2"}, "notes": ["The spins are turned slightly, with all the electrons free to relax, and the energy is mapped on E = −Σ J e·e over pairs of unit vectors, so a positive J favours parallel spins.", "The magnons are from linear spin-wave theory without anisotropy.", "The response leaves out the U with which the crystal was relaxed.", "The Curie–Weiss temperature is much rougher than an ordering temperature, and can have the wrong sign where couplings compete.", "A coupling's neighbours are the number of such pairs that an atom of its first site has, on average.", "The remaining notes are on the crystal's structure and ground state.", "In our tests on oxides, the gap in r²SCAN with a U missed measured ones by 0.5 eV on average, and was about as often too wide as too narrow.", "r²SCAN+U can choose the wrong magnetic order, or give one to a crystal that really has none."], "caution": "Some of these results are doubtful; see the notes after them.", "values": {"neel_temperature_K": 155, "mean_field_temperature_K": 426, "curie_weiss_temperature_K": -290, "model_keeps_the_order": true, "magnon_bandwidth_meV": 120, "fastest_magnon_speed_km_per_s": 25, "slowest_magnon_speed_km_per_s": 0.91, "mean_spins_with_what_they_induce_μB": {"Ni": 1.89, "Co": 2.91}, "chief_couplings": [{"pair": "Ni–Co", "distance_Å": 2.98, "neighbours": 4, "spins": "half opposed", "J_meV": 3.3}, {"pair": "Ni–Ni", "distance_Å": 4.21, "neighbours": 4, "spins": "opposed", "J_meV": -27.5}, {"pair": "Ni–Ni", "distance_Å": 5.95, "neighbours": 4, "spins": "parallel", "J_meV": -0.7}, {"pair": "Ni–Ni", "distance_Å": 8.42, "neighbours": 4, "spins": "parallel", "J_meV": 0.8}, {"pair": "Ni–Ni", "distance_Å": 8.42, "neighbours": 2, "spins": "parallel", "J_meV": 0.0}, {"pair": "Co–Co", "distance_Å": 4.21, "neighbours": 4, "spins": "opposed", "J_meV": -19.5}]}, "structure": {"cell": {"a": 4.21, "c": 8.411}, "sites": [["Mg", "1a", 0, 0, 0], ["Mg", "1c", 0.5, 0.5, 0], ["Mg", "4i", 0, 0.5, 0.2516], ["Ni", "1b", 0, 0, 0.5], ["Co", "1d", 0.5, 0.5, 0.5], ["O", "2e", 0, 0.5, 0.5], ["O", "2f", 0, 0.5, 0], ["O", "2g", 0, 0, 0.2504], ["O", "2h", 0.5, 0.5, 0.2474]], "relaxed_in": "r²SCAN+U (U = 2.4 eV on Ni and 2.3 eV on Co)", "starting_structure": "a calculated one from the Materials Project"}, "ground_state": {"method": "r²SCAN+U", "program": "dft", "energy_above_hull_meV_per_atom": 5, "magnetic_order": "antiferromagnetic"}, "notes_on_the_results": {"notes": ["In this calculation it is an insulator.", "All of one atom's couplings add up to: Ni +110, Co +80.0 meV. In such a sum each counts as positive where it favours this order. The model fades them out between 7 and 14 Å, and each sum is of the faded ones, though the chief couplings are given whole. In the model, parallel spins lie 88 meV per spin above this order, with the structure held.", "In the model this order is stable against every small turn, so no spiral, canting or other order lies lower.", "In one direction its order has next to no stiffness, since its layers or chains are hardly coupled or since couplings cancel, and a lone layer or chain of such spins never quite orders. So the Monte Carlo's figure is only an estimate: the temperature at which the order spreads across the finite sample that was simulated, or across one of its layers. Whether and where the real crystal orders would depend on its anisotropy and on quantum fluctuations, which are left out.", "The response is on a k-mesh of 64 points, with a smearing of 0.05 eV.", "With the same couplings, quantum spins that all had one S would have mean-field and Curie–Weiss temperatures (S + 1)/S times as large as these classical ones. But the model's moments differ in size, and if the real spins do too, no such factor holds.", "For Cr, Mn, Fe and Ni, r²SCAN's couplings are usually too strong (judging by Alaei et al., arXiv:2504.15764). Classical spins order too low, which partly hides that in the temperature.", "The remaining notes are on the crystal's structure and ground state.", "Another structure of this formula, one from the Materials Project in space group P4/mmm too but with its atoms arranged differently, lies 5 meV per atom below the crystal."]}, "run_times": {"this_property": ["r²SCAN single point (32 atoms, 60 k-points, spin-polarised, light settings): 19 s on 16 vCPUs (AMD EPYC).", "r²SCAN single point with exchange couplings (32 atoms, 64 k-points, spin-polarised): 4.7 min on 16 vCPUs (Intel Xeon).", "UppASD, classical Heisenberg Monte Carlo temperature scan with the model's ground state and spin waves (4 spins and 316 couplings per cell, supercells of some thousands of spins): 3.6 min on 2 vCPUs (AMD EPYC).", "Together these used 87 vCPU-minutes."]}}